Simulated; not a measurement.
{"formula": "MgAl2TiO6", "space_group": "R3", "property": "point defect", "of": {"defect": "F on O's site", "site": ["O", "9b", 0.0552, 0.7004, 0.2782]}, "method": {"name": "r²SCAN supercell at one k-point, searched from several starting structures in PBEsol, relaxed in VASP, given its energies by single points in our DFT code, corrected for its size, and set against HSE06's band edges", "program": "VASP 6.6.1 for the supercells' structures, with our DFT code for their energies, our DFT code for the band edges and the permittivity, and pydefect 0.10.1 for the correction", "known_error": "Twenty donors' levels were 0.15 eV from measured ones on average, but the seven deeper than 0.1 eV were 0.4 off and the worst 1.4; formation energies were 0.5 eV off for Schottky and Frenkel pairs, nearly all in halides, and a like calculation of neutral oxygen vacancies was 0.8 eV off. All those tests but the oxygen vacancies' had VASP's energies for the supercells, and not our DFT code's. The cells weren't relaxed again in our DFT code, which would usually change the energies only slightly. A capture's relaxation and emission peak are more sensitive to that."}, "notes": ["Charges from +1 to −1 were calculated, in a supercell of 80 atoms whose images lie 9.8 Å apart. There, at one mean-value k-point, away from Γ, VASP relaxed eleven defect structures with PBEsol, and then, with r²SCAN, the best at each charge that the defect held. A relaxation stops, often at its first step in the second functional, once it is predicted to gain under 4 meV more in the first or 8 meV in the second, and that gain is counted. One that runs out of steps may have up to 50 meV left. The size correction (after Kumagai and Oba) uses a static permittivity of 13.8 to 15.0 by axis. Of two sites it is on the one that is lowest at a charge of +1, by 0.28 eV in PBEsol. Its other charges were started only there, and on another site its levels may differ.", "Only the nearest neighbours are listed, so longer bonds may be left out. In such a compound of Ti, HSE06's gap may be too wide as well as too narrow, and the levels' depths err with it. The edges' error also passes into the formation energies of charged states, and of those with a shallow or localised carrier.", "The remaining notes are on the crystal's structure and ground state.", "In a wide-gap oxide of Ti, V, Nb, Ta, Mo or W, the gap in r²SCAN is typically 0 to 15% below the measured edge of absorption, by our tests."], "caution": "Some of these results are doubtful; see the notes after them.", "structure": {"cell": {"a": 4.918, "c": 13.263}, "sites": [["Mg", "3a", 0, 0, 0], ["Al", "3a", 0, 0, 0.2132], ["Al", "3a", 0, 0, 0.7088], ["Ti", "3a", 0, 0, 0.5036], ["O", "9b", 0.03, 0.3474, 0.7814], ["O", "9b", 0.0552, 0.7004, 0.2782]], "relaxed_in": "r²SCAN", "starting_structure": "a calculated one from the Alexandria database"}, "values": {"host_band_gap_eV": 5.24, "stable_charges": [1, 0], "further_charges_may_be_stable": true, "transition_levels": [{"charges": "+1/0", "above_valence_band_eV": 3.9, "below_conduction_band_eV": 1.34, "kind": "electron localised at the defect"}], "formation_energy_with_fermi_level_at_valence_band_top_eV": {"+1": -3.15, "0": 0.75}, "formation_energy_with_fermi_level_in_mid_gap_eV": -0.53, "growth_for_these_energies": {"favours_the_defect": "most", "chemical_potentials_from_elements_at_0_K_eV": {"F": -4.53, "O": -3.8}, "in_equilibrium_with": ["the phases into which the crystal would decompose, in its place", "solid Al₂O₃ from the Materials Project", "solid MgAl₂O₄ from the Materials Project", "solid MgTi₂O₅ from the Materials Project", "solid MgF₂ from the Materials Project", "solid Mg₁₁Ti₂₅O₆₀ from the Materials Project"]}, "unpaired_electrons": {"+1": 0, "0": 1}, "capture_of_a_carrier": {"charge_before": 0, "captures": "hole", "zero_phonon_line_eV": 3.9, "relaxation_energy_eV": 1.06, "mean_phonon_energy_meV": 79, "huang_rhys_factor": 13.4, "classical_barrier_to_nonradiative_capture_eV": 1.9, "emission_peak_if_radiative_eV": 2.84, "emission_width_at_300_K_eV": 0.72}}, "ground_state": {"method": "r²SCAN", "program": "our DFT code", "energy_above_hull_meV_per_atom": 46, "magnetic_order": "none"}, "notes_on_the_results": {"notes": ["Aligned by the mean electrostatic potential, HSE06's valence-band top lies 0.80 eV below r²SCAN's, and its conduction-band bottom 0.55 eV above r²SCAN's, whose gap is 3.89 eV with the supercell's settings. Unless it is said below, a deep level stays put while those edges move, so its depth changes by that edge's shift.", "The formation energies and levels are from single points in our DFT code with r²SCAN, at the same k-point, on the structures that VASP relaxed: the perfect cell's and the defect's at a charge of +1, and also as the trapped electron distorts it. The elements' energies are our DFT code's too, as the chemical potentials are. The structures, the spins, the orbitals that decide which states count and the relaxation that follows a capture are VASP's. So are r²SCAN's own gap and band edges above, and the energy by which the perfect crystal traps a carrier, which therefore compares only roughly with the energies here.", "At the level (+1/0) the electron is localised on a single Ti (one with 1 F and 5 O neighbours). Its energy is taken from the orbital that it fills, in the distorted cell with that orbital empty, since r²SCAN would spread it out, and moves with the conduction-band bottom from r²SCAN to HSE06. It isn't known whether the defect can turn negative, since no starting structure put a second electron into the first one's distortion.", "At a charge of +1, it has 2 Al at 1.93 to 2.15 Å, 1 Mg at 2.03 Å and 1 Ti at 2.27 Å, where O had 2 Al at 1.84 to 1.95 Å, 1 Mg at 2.00 Å and 1 Ti at 2.04 Å. At a charge of 0 the defect has the localised electron. 88% of its orbital is on one Ti. The Ti's 5 bonds to O, of 1.83 to 2.03 Å, lengthen by between 0.03 and 0.13 Å, and its bond to F, of 2.27 Å, shortens by 0.05 Å.", "These energies put the crystal 46 meV per atom above its competing phases of other formulas, so it is taken as level with them, which narrows the chemical potentials' range or fixes them.", "At a charge of 0 the defect can capture a hole from the valence-band top, which frees 3.90 eV. The atoms then move, by 1.3 amu^½ Å in mass-weighted distance, and give 1.06 eV to phonons, so the emission peaks at 2.84 eV. Of that relaxation, 0.38 eV is the correction for the cell's size, mostly for the ions' polarisation beyond it. The motion and its forces are only those within the cell. By the forces that set off that motion, the phonons' mean energy is 79 meV, and so the Huang–Rhys factor is 13. That makes the band 0.68 eV wide at half its height in the cold, and 0.72 eV at 300 K. The two states' parabolas cross 1.9 eV up, which is the classical barrier to capture without light. Any error in HSE06's gap passes into these energies. Stiff modes rule the phonons' mean energy, so the Huang–Rhys factor is a lower bound. The hole is taken from its band's edge, though by this method it first traps itself in this crystal, by 0.71 eV, which would lower the zero-phonon line by as much. In our tests in GaN, this method's emission peaks were 0.15 to 0.9 eV too low.", "At a charge of −1 the extra electrons spread widely from each of the search's usual starting structures that settled in PBEsol, whose conduction band lies too low. So four distorted starting structures were relaxed again at a k-point where that band lies 0.06 eV higher. None gave a settled structure with those electrons localised in the gap. A DX centre isn't ruled out.", "By this method an electron also traps itself in the perfect crystal, by 0.86 eV, so no more than the rest of its depth binds it to the defect.", "F₂ and O₂ are taken as no richer than at 1000 K and 1 bar, and all else is at 0 K. With the Fermi level less than 3.15 eV above the valence-band top its energy is below zero, so it would form until it had pushed the Fermi level back."]}, "run_times": {"this_property": ["Our DFT code, r²SCAN single point (10 atoms, 100 k-points): 6 s on 4 vCPUs (Intel Xeon).", "Our DFT code, HSE06 single point with band energies (10 atoms, 4×4×4 k-mesh, bands at 2 k-points): 18 s on 16 vCPUs (Intel Xeon).", "Our DFT code, r²SCAN single point with band energies (10 atoms, 6×6×6 k-mesh, bands at 4 k-points): 11 s on 4 vCPUs (Intel Xeon).", "Our DFT code, r²SCAN DFPT Γ-point phonons, permittivity and Born charges with their ground state (10 atoms, 100 k-points, further k-points of its own for the field's response): 15 s on 16 vCPUs (Intel Xeon).", "pydefect, finite-size charge corrections, 14 runs: 2 to 3 s each on 4 vCPUs, summing to 32 s.", "Our DFT code, r²SCAN single point, 3 runs (80 atoms, 1 k-point): from 17 s (charged cell) to 42 s on 4 vCPUs (Intel Xeon), summing to 77 s.", "Our DFT code, r²SCAN single point with band energies (10 atoms, 6×6×6 k-mesh, bands at 18 k-points): 7 s on 4 vCPUs (Intel Xeon).", "Its runs, timed or not, include those on the perfect crystal, and any on an element, but not those behind its hull of competing phases."]}}